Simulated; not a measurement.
{"formula": "Zr5TaSi4", "space_group": "P4/m", "property": "electric field gradients and quadrupole couplings", "method": {"name": "r²SCAN", "program": "dft", "known_error": "In our tests on 74 crystals, 83 quadrupole couplings of various elements lay typically 10% from the measured ones, and within 25% four times in five, though small ones can be far off."}, "notes": ["The gradients are for atoms at rest. Vzz is the tensor's principal value of largest size. A coupling is the size of eQVzz/h, for the isotope's tabulated quadrupole moment Q (Stone, IAEA, INDC(NDS)-0833, 2021). A site's number counts its element's sites in the structure's order.", "Spin–orbit coupling is left out, which can move the gradients at and beside Ta. In our tests it moved some heavy elements' by next to nothing, and Bi's in Bi₂Se₃ by over half."], "caution": "Some of these results are doubtful; see the notes after them.", "values": {"sites": {"Zr1": {"Vzz_1e21_V_per_m2": 4.26, "asymmetry": 0.0, "isotope": "91Zr", "quadrupole_coupling_size_MHz": 18.1, "highest_NQR_line_MHz": 5.44}, "Zr2": {"Vzz_1e21_V_per_m2": -1.37, "asymmetry": 0.92, "isotope": "91Zr", "quadrupole_coupling_size_MHz": 5.84, "highest_NQR_line_MHz": 1.57}, "Ta": {"Vzz_1e21_V_per_m2": 5.36, "asymmetry": 0.0, "Vzz_axis": "along c", "isotope": "181Ta", "quadrupole_coupling_size_MHz": 411, "highest_NQR_line_MHz": 88.0}, "Si": {"Vzz_1e21_V_per_m2": 1.95, "asymmetry": 0.48}}}, "structure": {"cell": {"a": 6.978, "c": 3.732}, "sites": [["Zr", "1a", 0, 0, 0], ["Zr", "4k", 0.1794, 0.3296, 0.5], ["Ta", "1c", 0.5, 0.5, 0], ["Si", "4j", 0.1258, 0.6215, 0]], "relaxed_in": "r²SCAN", "starting_structure": "a calculated one, made by putting other elements into a structure from the Materials Project or the Crystallography Open Database and relaxing it with the learned potential PET-OMat"}, "ground_state": {"method": "r²SCAN", "program": "dft", "energy_above_hull_meV_per_atom": 7, "magnetic_order": "none"}, "notes_on_the_results": {"notes": ["By Löwdin's projections, Ta's d orbitals hold 4.07 electrons, and dxy + dx²−y² − (dxz + dyz)/2 − dz² is −0.01, with z along the axis of Vzz. These counts move charge from anions to cations, so they compare only between sites with like neighbours, and to about 0.03 electron. A positive imbalance makes Vzz more positive, but uneven p orbitals, which aren't counted, often outweigh it.", "At Zr1, Zr2 and Si, a coarser mesh of k-points may change the gradient by up to a quarter, or by 0.04 × 10²¹ V/m² where it is small.", "Where the asymmetry is near 1, Vzz's sign and axis say little."]}, "run_times": {"this_property": ["r²SCAN single point with electric field gradients, 2 runs (10 atoms): 10 s (1,078 k-points) and 15 s (2,160 k-points) on 16 vCPUs (AMD EPYC).", "r²SCAN single point (10 atoms, 450 k-points): 16 s on 4 vCPUs (AMD EPYC).", "Together these used 7.7 vCPU-minutes."]}}